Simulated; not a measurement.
{"material": "amorphous SiO₂/largely crystalline HfO₂ with an oxide layer of 75% Lu and 25% Ba", "family": "dipole layers between amorphous silica and largely crystalline hafnia", "design": {"dopant": "Lu", "codopant": "Ba", "share": 25}, "added_cations_1e14_per_cm2": {"Ba": 1.81, "Lu": 5.44}, "method": "Learned potentials made this structure. NEP89 quenched the two films, and PET-MAD relaxed them, and then, with every mass set to 25 u, melted the middle of the stack at 5000 K, held it at 3200 K for 4.5 ps, cooled it to 1400 K in 9 ps and then to 100 K, and relaxed it. r²SCAN at 500 eV (PAW, Γ point, dipole correction) then relaxed it for up to 12 steps, towards 0.12 eV/Å. Atoms tagged 0 stayed where the potentials put them, and those tagged 2 moved as one body. The undoped stacks' and crystalline oxides' values were calculated beforehand in the DFT code, with the same PAW files. A threshold shift is the vacuum step of a blank, which is the same stack with a layer of HfO₂, less this stack's.", "check_against_measurements": "This method missed its check: for six elements, differences between mean shifts were 0.32 V off, where 0.25 was allowed and predicting no change gives 0.44. That supports a large change's direction, and not its size. The other quantities are unchecked. No measured shift was compared for Ba. No measured shift was compared for Lu.", "limits": "There is no silicon channel, gate metal or fixed charge, and the layer was put at the interface by hand. The potentials have no explicit long-range electrostatics. PET-MAD's energies favour large dipoles more than r²SCAN's do, so it probably exaggerates differences between layers. The slab's free faces can set its gap. The melt's height is fixed by an assumed volume for each oxide, which the added thickness mostly repeats.", "note": "This is one small glass. Its step scatters from glass to glass by 0.6 to 1.2 V, depending on the layer, so only the mean of many is a prediction. A state's shares are as the DFT code divides it among the atoms, and another division would give other shares.", "zero_of_the_shifts": "The blank only adds HfO₂ to HfO₂, which should shift nothing, yet its vacuum step lies 0.26 ± 0.05 V from that of the stack with no layer, for an unknown cause. So the zero of these shifts is unsure by about that much, and those from the blank were mostly more negative than the measured ones.", "threshold_shift_of_all_cells_V": {"mean": -0.548, "standard_error": 0.073, "cells": 128, "mean_from_the_stack_with_no_layer": -0.284}, "r2SCAN": {"vacuum_step_hafnia_less_silica_eV": -0.918, "slab_gap_eV": 4.135, "highest_filled_state_shares": {"O": 0.9, "Si": 0.0, "Hf": 0.03, "Lu": 0.03, "Ba": 0.04}, "lowest_empty_state_shares": {"O": 0.55, "Si": 0.04, "Hf": 0.19, "Lu": 0.19, "Ba": 0.04}, "threshold_shift_V": -0.098, "largest_force_left_eV_per_angstrom": 0.108, "dopants": {"Ba": {"effective_coordination_number": 4.28, "oxygen_bond_angstrom": 2.596, "share_of_its_oxygens_on_Si": 0.33, "share_of_its_oxygens_on_Hf": 0.56}, "Lu": {"effective_coordination_number": 4.67, "oxygen_bond_angstrom": 2.188, "share_of_its_oxygens_on_Si": 0.45, "share_of_its_oxygens_on_Hf": 0.5}}, "Si_O_Si_bridges": 43, "oxygens_on_one_Si": 10, "O_O_bonds": 0}, "structure_from_the_learned_potentials": {"cell_angstrom": [10.5, 10.5, 29.0], "elements": "O Si O O O Si Si Si Si O O Si O O O O Si O O O O O O Si O Si O O O O O Si O O O O Si O O Si O O Si O Si Si O O O Si Si Si Si O Si Si O Si O O O Si Si O O O O O O O O O O Hf O O O Hf Hf Hf O O O Hf O O O O Hf Hf Hf Hf O Hf Hf O O O O O Hf Hf O O O Hf Hf Hf O O O O O O O Hf O O O O O O O Hf O O Hf Hf Hf O O Hf O O O O Hf O O O O O O Hf O O O Lu O Ba O Lu Ba Lu Lu Lu O O O O O O Lu", "tags": "1001110111111100000110001101011101111010101110000101000111010000011100012222111221212111111121221122212122212222111211122112121221112211221122121111111111111111111", "positions_angstrom": [[7.762, 8.216, 10.562], [4.524, 10.298, 5.686], [1.972, 4.996, 6.232], [3.21, 0.07, 9.555], [1.743, 4.741, 10.534], [4.277, 2.864, 11.888], [3.104, 3.962, 6.802], [8.485, 5.289, 13.658], [6.293, 8.844, 10.773], [1.102, 8.166, 10.241], [8.369, 6.163, 12.286], [0.381, 9.691, 12.703], [5.565, 7.783, 11.804], [7.45, 3.522, 10.532], [4.598, 0.019, 7.324], [3.506, 0.895, 5.022], [0.924, 6.164, 6.697], [7.426, 4.479, 6.079], [9.435, 8.549, 8.396], [7.599, 6.144, 14.706], [0.734, 10.158, 14.221], [1.912, 10.171, 6.627], [0.801, 6.593, 8.266], [9.848, 1.529, 6.03], [9.356, 9.858, 12.166], [8.213, 6.695, 10.796], [3.828, 8.836, 5.462], [6.753, 10.232, 11.479], [4.62, 3.964, 6.135], [9.998, 4.944, 14.052], [3.596, 6.466, 10.49], [0.031, 7.632, 9.208], [3.237, 8.404, 7.98], [5.817, 2.442, 12.279], [5.15, 4.585, 15.435], [1.557, 6.613, 19.537], [2.858, 0.069, 11.146], [7.57, 10.186, 7.279], [8.366, 1.677, 11.964], [2.565, 8.672, 6.506], [0.665, 8.098, 12.908], [9.697, 3.078, 6.436], [7.335, 2.907, 11.997], [3.535, 9.157, 11.641], [3.935, 7.545, 11.696], [2.15, 1.126, 5.905], [9.974, 0.565, 7.343], [9.91, 5.659, 6.313], [6.497, 2.114, 6.666], [3.194, 4.848, 9.896], [7.138, 0.727, 6.095], [8.333, 0.217, 11.27], [8.919, 4.444, 6.785], [8.658, 4.427, 8.403], [4.135, 9.626, 8.608], [7.308, 4.491, 9.275], [3.502, 1.442, 11.747], [3.896, 3.774, 14.643], [6.092, 4.233, 8.281], [5.41, 9.051, 9.445], [2.488, 2.455, 6.801], [8.942, 10.105, 8.161], [6.124, 3.7, 6.738], [1.508, 7.546, 6.023], [8.492, 1.073, 5.25], [7.1, 5.939, 9.926], [8.684, 0.224, 9.671], [9.716, 6.57, 10.22], [3.309, 4.565, 8.267], [6.03, 0.002, 5.15], [0.724, 1.404, 5.173], [4.25, 3.756, 10.528], [3.592, 2.693, 22.16], [5.342, 3.81, 22.441], [0.096, 5.22, 21.959], [5.336, 5.18, 23.91], [1.882, 4.088, 20.294], [6.991, 0.062, 19.772], [7.236, 5.594, 19.858], [7.095, 1.227, 23.55], [7.093, 10.47, 21.969], [0.415, 9.418, 18.113], [1.841, 10.43, 23.922], [5.373, 2.708, 18.69], [7.09, 7.944, 22.151], [5.298, 9.256, 20.281], [1.903, 9.244, 20.28], [7.181, 6.839, 18.181], [1.996, 8.202, 18.338], [3.579, 0.188, 19.871], [0.036, 5.406, 19.886], [1.669, 2.67, 18.628], [3.581, 5.22, 21.959], [8.757, 3.178, 18.158], [8.846, 3.808, 22.444], [8.839, 5.183, 23.911], [1.787, 1.254, 20.1], [5.382, 7.121, 16.483], [8.848, 10.431, 23.921], [5.343, 10.431, 23.924], [5.34, 9.061, 22.451], [3.655, 5.436, 19.86], [3.589, 10.469, 21.967], [8.976, 6.567, 20.058], [0.095, 2.693, 22.162], [3.586, 6.472, 23.545], [1.843, 3.811, 22.448], [0.165, 10.492, 19.803], [0.094, 10.471, 21.963], [0.089, 7.945, 22.154], [5.346, 2.373, 23.97], [1.835, 7.624, 23.974], [8.834, 4.951, 16.84], [3.584, 9.532, 18.158], [5.254, 4.07, 20.325], [3.594, 1.224, 23.55], [6.711, 9.571, 18.098], [5.469, 6.591, 20.046], [6.773, 4.251, 18.148], [1.845, 2.373, 23.978], [5.34, 7.621, 23.972], [3.666, 4.296, 18.182], [7.412, 1.835, 18.875], [7.088, 6.474, 23.54], [10.195, 1.688, 18.722], [7.085, 5.219, 21.955], [5.501, 8.018, 18.479], [8.841, 9.061, 22.447], [0.095, 1.222, 23.551], [7.328, 0.342, 14.867], [3.687, 9.716, 15.128], [6.965, 5.66, 16.566], [7.097, 2.694, 22.157], [8.836, 7.623, 23.971], [5.304, 1.278, 20.124], [8.805, 4.016, 20.147], [1.838, 9.061, 22.448], [3.588, 7.944, 22.16], [5.563, 1.787, 16.92], [4.276, 2.214, 14.776], [1.839, 5.181, 23.921], [8.844, 2.374, 23.977], [3.689, 6.939, 18.439], [0.088, 6.475, 23.544], [3.128, 7.032, 12.995], [1.998, 7.404, 16.402], [3.519, 1.725, 18.444], [6.679, 2.171, 15.217], [1.562, 2.157, 16.651], [9.564, 0.099, 16.171], [2.529, 4.421, 15.287], [3.548, 0.968, 16.331], [6.04, 8.83, 14.521], [1.191, 6.494, 11.593], [2.186, 8.452, 14.55], [3.594, 5.85, 16.579], [8.835, 2.528, 16.198], [7.684, 3.836, 13.304], [0.299, 4.198, 18.142], [1.324, 0.031, 11.644], [8.824, 9.77, 20.271], [3.771, 3.926, 13.012], [0.201, 3.964, 15.85]]}, "structure_after_r2SCAN": {"cell_angstrom": [10.5, 10.5, 29.0], "elements": "O Si O O O Si Si Si Si O O Si O O O O Si O O O O O O Si O Si O O O O O Si O O O O Si O O Si O O Si O Si Si O O O Si Si Si Si O Si Si O Si O O O Si Si O O O O O O O O O O Hf O O O Hf Hf Hf O O O Hf O O O O Hf Hf Hf Hf O Hf Hf O O O O O Hf Hf O O O Hf Hf Hf O O O O O O O Hf O O O O O O O Hf O O Hf Hf Hf O O Hf O O O O Hf O O O O O O Hf O O O Lu O Ba O Lu Ba Lu Lu Lu O O O O O O Lu", "tags": "1001110111111100000110001101011101111010101110000101000111010000011100012222111221212111111121221122212122212222111211122112121221112211221122121111111111111111111", "positions_angstrom": [[7.688, 8.196, 10.562], [4.524, 10.298, 5.686], [1.972, 4.996, 6.232], [3.15, 0.058, 9.505], [1.79, 4.81, 10.56], [4.223, 2.782, 11.807], [3.104, 3.962, 6.802], [8.392, 5.278, 13.638], [6.223, 8.83, 10.796], [1.025, 8.019, 10.343], [8.412, 6.217, 12.293], [0.304, 9.636, 12.682], [5.471, 7.766, 11.805], [7.425, 3.417, 10.472], [4.598, 0.019, 7.324], [3.506, 0.895, 5.022], [0.924, 6.164, 6.697], [7.426, 4.479, 6.079], [9.435, 8.549, 8.396], [7.443, 6.087, 14.668], [0.686, 10.084, 14.198], [1.912, 10.171, 6.627], [0.801, 6.593, 8.266], [9.848, 1.529, 6.03], [9.285, 9.834, 12.156], [8.14, 6.685, 10.789], [3.828, 8.836, 5.462], [6.697, 10.235, 11.445], [4.62, 3.964, 6.135], [9.915, 4.911, 13.996], [3.802, 6.401, 10.33], [-0.003, 7.585, 9.222], [3.237, 8.404, 7.98], [5.764, 2.393, 12.266], [4.963, 4.298, 15.326], [1.22, 6.233, 19.355], [2.789, 0.002, 11.093], [7.57, 10.186, 7.279], [8.32, 1.652, 11.988], [2.565, 8.672, 6.506], [0.468, 8.026, 12.919], [9.697, 3.078, 6.436], [7.277, 2.872, 11.96], [3.465, 9.08, 11.526], [3.836, 7.469, 11.566], [2.15, 1.126, 5.905], [9.974, 0.565, 7.343], [9.91, 5.659, 6.313], [6.497, 2.114, 6.666], [3.233, 4.863, 9.883], [7.138, 0.727, 6.095], [8.277, 0.205, 11.258], [8.919, 4.444, 6.785], [8.658, 4.427, 8.403], [4.135, 9.626, 8.608], [7.302, 4.46, 9.275], [3.448, 1.363, 11.695], [3.697, 3.549, 14.504], [6.092, 4.233, 8.281], [5.395, 9.05, 9.437], [2.488, 2.455, 6.801], [8.942, 10.105, 8.161], [6.124, 3.7, 6.738], [1.508, 7.546, 6.023], [8.492, 1.073, 5.25], [7.024, 5.865, 9.996], [8.665, 0.225, 9.667], [9.598, 6.497, 10.125], [3.309, 4.565, 8.267], [6.03, 0.002, 5.15], [0.724, 1.404, 5.173], [4.228, 3.668, 10.456], [3.294, 2.296, 22.006], [5.044, 3.413, 22.287], [-0.202, 4.823, 21.805], [5.038, 4.784, 23.756], [1.591, 3.695, 20.119], [6.691, -0.306, 19.619], [6.928, 5.209, 19.715], [6.797, 0.83, 23.397], [6.795, 10.073, 21.815], [0.13, 9.08, 17.951], [1.543, 10.034, 23.769], [5.071, 2.358, 18.526], [6.792, 7.547, 21.998], [5.013, 8.887, 20.136], [1.596, 8.856, 20.133], [6.874, 6.476, 18.038], [1.698, 7.855, 18.22], [3.279, -0.17, 19.72], [-0.276, 5.029, 19.745], [1.32, 2.286, 18.51], [3.283, 4.824, 21.805], [8.44, 2.802, 18.002], [8.548, 3.412, 22.29], [8.541, 4.786, 23.757], [1.479, 0.862, 19.959], [5.064, 6.81, 16.356], [8.55, 10.034, 23.767], [5.045, 10.034, 23.77], [5.042, 8.664, 22.297], [3.381, 5.064, 19.72], [3.292, 10.072, 21.813], [8.668, 6.183, 19.891], [-0.203, 2.297, 22.008], [3.288, 6.075, 23.391], [1.545, 3.414, 22.294], [-0.146, 10.105, 19.656], [-0.204, 10.074, 21.809], [-0.209, 7.548, 22.001], [5.048, 1.977, 23.816], [1.537, 7.227, 23.82], [8.512, 4.555, 16.601], [3.297, 9.164, 18.039], [4.976, 3.691, 20.178], [3.296, 0.827, 23.397], [6.409, 9.216, 17.939], [5.179, 6.217, 19.924], [6.509, 3.896, 18.011], [1.547, 1.976, 23.824], [5.043, 7.224, 23.819], [3.474, 3.975, 18.027], [7.11, 1.456, 18.705], [6.79, 6.077, 23.386], [9.884, 1.316, 18.593], [6.787, 4.823, 21.801], [5.199, 7.669, 18.364], [8.543, 8.665, 22.293], [-0.203, 0.825, 23.397], [7.089, 0.071, 14.686], [3.523, 9.49, 15.032], [6.674, 5.343, 16.414], [6.799, 2.298, 22.003], [8.538, 7.226, 23.818], [4.999, 0.911, 19.947], [8.512, 3.631, 19.993], [1.541, 8.665, 22.294], [3.29, 7.547, 22.006], [5.261, 1.5, 16.727], [4.002, 1.975, 14.571], [1.541, 4.785, 23.767], [8.546, 1.977, 23.824], [3.385, 6.602, 18.358], [-0.209, 6.078, 23.39], [2.949, 6.929, 12.81], [1.763, 7.116, 16.265], [3.193, 1.392, 18.292], [6.444, 1.884, 15.061], [1.25, 1.904, 16.498], [9.288, -0.269, 16.0], [2.32, 4.159, 15.136], [3.237, 0.76, 16.135], [5.826, 8.535, 14.5], [0.881, 6.313, 11.714], [2.019, 8.247, 14.488], [3.321, 5.551, 16.477], [8.59, 2.148, 16.047], [7.612, 3.864, 13.209], [-0.04, 3.837, 17.989], [1.261, -0.051, 11.616], [8.519, 9.385, 20.111], [3.675, 3.844, 12.904], [-0.087, 3.632, 15.736]]}, "run_times": ["melt and quench of 2 cells with the learned potential PET-MAD, 64 runs (163 atoms): 1,997 to 6,034 s each on 4 vCPUs (AMD EPYC, Intel Xeon).", "r²SCAN relaxation, 128 runs (163 atoms): 150 to 2,032 s each on 16 vCPUs (AMD EPYC, Intel Xeon).", "HSE06 single point, 4 runs (163 atoms): 460 to 1,134 s each on 16 vCPUs (AMD EPYC, Intel Xeon)."]}